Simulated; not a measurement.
{"formula": "La2PtCu4Ge3", "space_group": "P-4m2", "property": "band gap", "method": {"name": "HSE06, without phonons or spin–orbit coupling", "program": "dft", "known_error": "In our tests HSE06 closed several narrow gaps, of up to 0.3 eV, and an optical one of 0.75 eV. A zero can also be false where the real crystal has a lower symmetry."}, "values": {"band_gap_eV": 0.0, "band_gap_with_spin_orbit_eV": null}, "structure": {"cell": {"a": 4.261, "c": 9.961}, "sites": [["La", "2g", 0, 0.5, 0.2503], ["Pt", "1a", 0, 0, 0], ["Cu", "1c", 0.5, 0.5, 0.5], ["Cu", "1d", 0, 0, 0.5], ["Cu", "2g", 0, 0.5, 0.867], ["Ge", "1b", 0.5, 0.5, 0], ["Ge", "2g", 0, 0.5, 0.6265]], "relaxed_in": "r²SCAN", "starting_structure": "a calculated one from the Alexandria database"}, "ground_state": {"method": "r²SCAN", "program": "dft", "energy_above_hull_meV_per_atom": 84, "band_gap_eV": 0.0, "band_gap_with_spin_orbit_eV": 0.0, "magnetic_order": "none"}, "notes_on_the_results": {"notes": ["HSE06 with spin–orbit coupling wasn't run, since so plain a metal would have no gap with it either."]}, "run_times": {"this_property": ["HSE06 single point with band energies (10 atoms, 147 k-points, bands at 9 k-points): 40 s on 16 vCPUs (AMD EPYC)."]}}